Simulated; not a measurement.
{"formula": "V2Te3", "space_group": "P-1", "property": "band gap", "method": {"name": "HSE06, without phonons or spin–orbit coupling", "program": "dft", "known_error": "In our tests HSE06 left no gap in two magnets that are measured to have one of about 1 eV or more."}, "notes": ["The calculation keeps the crystal's symmetry, so it could miss a gap that needs orbitals or charges to order, or atoms to pair.", "The remaining notes are on the crystal's structure and ground state.", "r²SCAN can give a metal moments that are too large, or that the real one lacks, and can choose the wrong order.", "r²SCAN's large moments on V made several metals' volumes over 5% too large in our tests."], "structure": {"cell": {"a": 7.361, "b": 7.869, "c": 9.293, "alpha": 90.24, "beta": 103.2, "gamma": 104.89}, "sites": [["V", "2i", 0.0194, 0.2463, 0.0295], ["V", "2i", 0.3066, 0.5475, 0.3226], ["V", "2i", 0.3227, 0.113, 0.316], ["V", "2i", 0.332, 0.3244, 0.8237], ["Te", "2i", 0.0283, 0.2529, 0.3201], ["Te", "2i", 0.063, 0.7718, 0.2826], ["Te", "2i", 0.2758, 0.5703, 0.0202], ["Te", "2i", 0.2823, 0.0642, 0.0199], ["Te", "2i", 0.3811, 0.5885, 0.6319], ["Te", "2i", 0.4208, 0.1129, 0.6296]], "relaxed_in": "r²SCAN", "starting_structure": "a guess, made by putting other elements into another crystal's structure, and relaxing or resizing it with learned potentials"}, "values": {"band_gap_eV": 0.0}, "ground_state": {"method": "r²SCAN", "program": "dft", "energy_above_hull_meV_per_atom": 4, "band_gap_eV": 0.0, "band_gap_with_spin_orbit_eV": 0.0, "magnetic_order": "ferromagnetic"}, "notes_on_the_results": {"notes": ["The valence and conduction bands overlap, by at least 0.53 eV.", "Neither spin has a gap at the Fermi level in HSE06."]}, "run_times": {"this_property": ["HSE06 single point with band energies, 2 runs (20 atoms, 36 k-points, bands at 7 k-points, spin-polarised): 3.3 to 4.3 min each on 32 vCPUs (AMD EPYC).", "PBEsol+U single point, 7 runs (20 atoms, 6 k-points, spin-polarised): 14 to 56 s each on 4 vCPUs (AMD EPYC), summing to 2.8 min.", "PBEsol+U search for the lowest filling of the orbitals (20 atoms, 6 k-points, spin-polarised, light settings): 2.0 min on 4 vCPUs (AMD EPYC).", "Together these used 4.4 vCPU-hours."]}}